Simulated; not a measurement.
{"formula": "Zr5Ag", "space_group": "P4/mmm", "property": "electric field gradients and quadrupole couplings", "method": {"name": "r²SCAN", "program": "dft", "known_error": "In our tests on 74 crystals, 83 quadrupole couplings of various elements lay typically 10% from the measured ones, and within 25% four times in five, though small ones can be far off."}, "notes": ["The gradients are for atoms at rest. Vzz is the tensor's principal value of largest size. A coupling is the size of eQVzz/h, for the isotope's tabulated quadrupole moment Q (Stone, IAEA, INDC(NDS)-0833, 2021). A site's number counts its element's sites in the structure's order."], "caution": "Some of these results are doubtful; see the notes after them.", "values": {"sites": {"Zr1": {"Vzz_1e21_V_per_m2": 0.61, "asymmetry": 0.0, "Vzz_axis": "along c", "isotope": "91Zr", "quadrupole_coupling_size_MHz": 2.58, "highest_NQR_line_MHz": 0.774}, "Zr2": {"Vzz_1e21_V_per_m2": 0.53, "asymmetry": 0.0, "Vzz_axis": "along c", "isotope": "91Zr", "quadrupole_coupling_size_MHz": 2.27, "highest_NQR_line_MHz": 0.68}, "Zr3": {"Vzz_1e21_V_per_m2": -1.21, "asymmetry": 0.0, "Vzz_axis": "along c", "isotope": "91Zr", "quadrupole_coupling_size_MHz": 5.15, "highest_NQR_line_MHz": 1.54}, "Ag": {"Vzz_1e21_V_per_m2": -5.57, "asymmetry": 0.0}}}, "structure": {"cell": {"a": 3.21, "c": 12.937}, "sites": [["Zr", "1a", 0, 0, 0], ["Zr", "2g", 0, 0, 0.345], ["Zr", "2h", 0.5, 0.5, 0.1755], ["Ag", "1d", 0.5, 0.5, 0.5]], "relaxed_in": "r²SCAN", "starting_structure": "a calculated one from the Alexandria database"}, "ground_state": {"method": "r²SCAN", "program": "dft", "energy_above_hull_meV_per_atom": 38, "magnetic_order": "none"}, "notes_on_the_results": {"notes": ["At Ag, a coarser mesh of k-points may change the gradient by up to a quarter, or by 0.04 × 10²¹ V/m² where it is small."]}, "run_times": {"this_property": ["r²SCAN single point with electric field gradients (6 atoms, 3,240 k-points): 11 s on 16 vCPUs (AMD EPYC).", "r²SCAN single point with electric field gradients (6 atoms, 1,452 k-points): 20 s on 4 vCPUs (AMD EPYC).", "Together these used 4.3 vCPU-minutes."]}}